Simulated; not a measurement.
{"formula": "Na8GeAs4", "space_group": "Fd-3m", "property": "point defect", "of": {"defect": "Ge on As's site"}, "method": {"name": "HSE06 supercell at one k-point, with the atoms held where r²SCAN left them after a search in PBEsol, and corrected for its size", "program": "VASP 6.6.1, with our DFT code for the band gap and the permittivities, our DFT code for the step to the valence-band top, and pydefect 0.10.1 for the correction", "known_error": "This sort of defect wasn't checked systematically, but donors' levels deeper than 0.1 eV were 0.3 eV from measured ones on average, and anion vacancies' 0.5 eV. Any check of this hybrid's levels against measurement, here or in the notes, used r²SCAN's step from the supercell's highest filled level to the valence-band top. None was repeated with the hybrid's own step, which is used here. That step is calculated in our DFT code, and is taken to be the same in VASP."}, "notes": ["Charges from +3 to −1 were calculated, in a supercell of 52 atoms whose images lie 9.7 Å apart. There, at one mean-value k-point, away from Γ, VASP relaxed 14 defect structures with PBEsol, and then, with r²SCAN, the best at each charge that the defect held. A relaxation stops, often at its first step in the second functional, once it is predicted to gain under 4 meV more in the first or 8 meV in the second, and that gain is counted. One that runs out of steps may have up to 50 meV left. The size correction (after Kumagai and Oba) uses a static permittivity of 10.3, from our DFT code's perturbation theory with r²SCAN. That functional gives this crystal a direct gap of only 0.44 eV, so the permittivity is a rough one, from a coarse k-mesh that avoids the points of high symmetry.", "Only the nearest neighbours are listed, so longer bonds may be left out."], "caution": "The crystal's structure or ground state is in some doubt; see the notes after the results.", "values": {"host_band_gap_eV": 0.71, "stable_charges": [1, 0], "transition_levels": [{"charges": "+1/0", "above_valence_band_eV": 0.32, "below_conduction_band_eV": 0.39}]}, "structure": {"origin_choice": 2, "cell": {"a": 13.732}, "sites": [["Na", "16c", 0, 0, 0], ["Na", "48f", 0.3986, 0.125, 0.125], ["Ge", "8a", 0.125, 0.125, 0.125], ["As", "32e", 0.2304, 0.2304, 0.2304]], "relaxed_in": "r²SCAN", "starting_structure": "a guess, made by putting other elements into another crystal's structure, and relaxing or resizing it with learned potentials"}, "ground_state": {"method": "r²SCAN", "program": "our DFT code", "energy_above_hull_meV_per_atom": 0, "magnetic_order": "none"}, "notes_on_the_results": {"notes": ["VASP then ran HSE06 on four of the defect's structures and on the perfect cell, with the atoms held. Those are the states that were stable in r²SCAN or might become so, and the hybrid hasn't tested any other charge. The valence-band top is the perfect cell's highest level, moved by HSE06's own step from its k-point to the true top, and the gap of 0.7 eV is HSE06's by our DFT code. The step from the perfect cell's highest filled level to the valence-band top is 0.08 eV, by two HSE06 runs in our DFT code on r²SCAN's structures: the perfect supercell at its one k-point, and the crystal's own cell on a k-mesh. Having only one k-point shifts that level, usually downwards through the exact exchange, and counting the step from it cancels that error.", "As the Fermi level rises through the gap, the defect's charge goes from +1 to 0. (+1/0) lies 0.32 eV above the valence-band top and 0.39 eV below the conduction-band bottom. No negative state was found to be stable in the gap.", "At a charge of 0, with one unpaired electron and 63% of the atoms' spin on one Ge, it has 1 Ge at 2.52 Å and 9 Na at 3.02 to 3.31 Å, where As had 1 Ge at 2.51 Å and 9 Na at 3.03 to 3.19 Å. At a charge of +1, it has 1 Ge at 2.46 Å, 7 Na at 2.96 to 3.29 Å and 1 As at 2.97 Å, where As had 1 Ge at 2.51 Å and 9 Na at 3.03 to 3.19 Å (of which 2 Na are now 3.62 to 3.67 Å away), and lies 0.5 Å off the site.", "The remaining notes are on the crystal's structure and ground state.", "In r²SCAN, a gap as narrow as this crystal's is often half the real one, or less."]}, "run_times": {"this_property": ["Our DFT code, r²SCAN single point (26 atoms, 16 k-points): 12 s on 4 vCPUs (Intel Xeon).", "Our DFT code, HSE06 single point with band energies (26 atoms, 3×3×3 k-mesh, bands at 1 k-point): 44 s on 32 vCPUs (AMD EPYC).", "Our DFT code, r²SCAN single point with band energies (26 atoms, 3×3×3 k-mesh, bands at 4 k-points): 25 s on 4 vCPUs (Intel Xeon).", "Our DFT code, r²SCAN DFPT permittivity and Born charges with their ground state (26 atoms, 16 k-points): 5.1 min on 16 vCPUs (AMD EPYC).", "Our DFT code, r²SCAN DFPT Γ-point phonons with their ground state (26 atoms, 16 k-points): 27 min on 16 vCPUs (Intel Xeon).", "pydefect, finite-size charge corrections, 18 runs: 2 to 3 s each on 4 vCPUs (AMD EPYC), summing to 38 s.", "Our DFT code, HSE06 single point of the perfect supercell for the step to the valence-band top (52 atoms, 1 k-point): 32 s on 16 vCPUs (Intel Xeon).", "Our DFT code, HSE06 single point with band edges for the step to the valence-band top (26 atoms, 64 k-points): 64 s on 16 vCPUs (Intel Xeon).", "Its runs, timed or not, include those on the perfect crystal, and the semilocal search for the defect's structures."]}}